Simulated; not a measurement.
{"formula": "Pt2Sb", "space_group": "C2/m", "property": "orbital make-up of the electronic states", "method": {"name": "r²SCAN, with Löwdin's projections of the states", "program": "our DFT code", "known_error": "In our tests on 61 crystals, our DFT code and VASP agreed within 0.05 eV on a centre and 1 point on a share nine times in ten, but another choice of orbitals often changes a share by 10 to 60% of itself, and typically moves a centre by 0.1 eV, or by 0.3 for an early metal's d and 0.7 for a metal's p."}, "notes": ["Our DFT code projects the states on free atoms' orbitals, made orthogonal by Löwdin's method, and our own script averages over energy, so counts and shares are approximate.", "A shell's centre is the mean energy of the middle 80% of its filled states, over all its element's atoms, and its marks are the means around their 10% and 90% points. Its count includes its share of the bonds, so a formally empty shell has one too.", "Energies are from the Fermi level, and states are counted down to −12 eV, or −17 for Sb 5s and Sb 5p. A shell may have gaps between its marks, so its centre is a mean and needn't be a level. Weight in a distant band can pull a mark far out, and the centre too.", "Densities of states are of both spins, and are converged to about 5%, except beside narrow peaks and in dips. Those at the Fermi level are averaged over about 0.1 eV, so beside a steep edge they take in its tail.", "The rest of the states lies in shells that aren't named, such as most elements' outer s, or in no orbital, as between the atoms. Most metals' empty p shells aren't projected on, so their neighbours' counts and shares take in part of that weight.", "These states are calculated without spin–orbit coupling, which would split Pt 5d and Sb 5p."], "values": {"filled_shells": {"Pt 5d": {"electrons_per_atom": 9.0, "centre_eV": -3.4, "lower_mark_eV": -5.7, "upper_mark_eV": -1.3}, "Sb 5s": {"electrons_per_atom": 1.7, "centre_eV": -9.94, "lower_mark_eV": -12.0, "upper_mark_eV": -2.8}, "Sb 5p": {"electrons_per_atom": 3.1, "centre_eV": -4.55, "lower_mark_eV": -7.3, "upper_mark_eV": -1.1}}, "states_at_the_fermi_level_per_eV_per_atom": 0.5, "mean_states_per_eV_per_atom_in_ranges_from_the_fermi_level": {"−1.5 to 0 eV": 0.63, "−0.3 to 0 eV": 0.47, "0 to 0.3 eV": 0.5, "0 to 1.5 eV": 0.43}, "shares_at_the_fermi_level_percent": {"Pt 5d": 54, "Sb 5p": 22, "Sb 5s": 8, "the rest": 17}, "states_at_the_fermi_level_per_eV_per_atom_of_its_element": {"Pt 5d": 0.4, "Sb 5s": 0.11, "Sb 5p": 0.33}}, "structure": {"cell": {"a": 11.214, "b": 3.769, "c": 5.534, "beta": 109.11}, "sites": [["Pt", "4i", 0.0352, 0, 0.2681], ["Pt", "4i", 0.368, 0, 0.3217], ["Sb", "4i", 0.3177, 0, 0.8214]], "relaxed_in": "r²SCAN", "starting_structure": "a calculated one from the Alexandria database"}, "ground_state": {"method": "r²SCAN", "program": "our DFT code", "energy_above_hull_meV_per_atom": 64, "magnetic_order": "none"}, "notes_on_the_results": {"notes": ["Within 1.5 eV of the Fermi level the density of states, per eV and atom and averaged over about 0.1 eV, is highest (1.32) at the lower end of that range. Within 1.5 eV of the Fermi level it is lowest (0.37) at the upper end of that range.", "The remaining notes are on the crystal's structure and ground state.", "Another structure of this formula, one built by analogy with a form of PtSnSb, in space group Aea2, lies 59 meV per atom below the crystal."]}, "run_times": {"this_property": ["Our DFT code, r²SCAN single point with density of states (6 atoms, 700 k-points, 4,693-point k-mesh for the density of states): 63 s on 16 vCPUs (Intel Xeon)."]}}